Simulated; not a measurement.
{"formula": "Ca2SiS4", "space_group": "Pnma", "property": "point defect", "of": {"defect": "F on S's site", "site": ["S", "8d", 0.167, 0.5438, 0.2688]}, "method": {"name": "r²SCAN supercell at one k-point, searched from several starting structures in PBEsol, corrected for its size, and set against HSE06's band edges", "program": "VASP 6.6.1, with our DFT code for the band edges and the permittivity, and pydefect 0.10.1 for the correction"}, "notes": ["The remaining notes are on the crystal's structure and ground state.", "The gap in r²SCAN is typically 20 to 30% too narrow, by our tests."], "caution": "Some of these results are doubtful; see the notes after them.", "structure": {"cell": {"a": 13.585, "b": 8.19, "c": 6.218}, "sites": [["Ca", "4a", 0, 0, 0], ["Ca", "4c", 0.227, 0.25, 0.4828], ["Si", "4c", 0.4067, 0.25, 0.9055], ["S", "4c", 0.0532, 0.25, 0.7223], ["S", "4c", 0.4074, 0.25, 0.2455], ["S", "8d", 0.167, 0.5438, 0.2688]], "relaxed_in": "r²SCAN", "starting_structure": "a calculated one from the Materials Project"}, "values": {"host_band_gap_eV": 4.25, "stable_charges": [1, -1], "transition_levels": [{"charges": "+1/-1", "above_valence_band_eV": 2.85, "below_conduction_band_eV": 1.4}], "formation_energy_with_fermi_level_at_valence_band_top_eV": {"+1": -0.93, "0": 2.1, "-1": 4.78}, "formation_energy_with_fermi_level_in_mid_gap_eV": 1.19, "growth_for_these_energies": {"favours_the_defect": "most", "chemical_potentials_from_elements_at_0_K_eV": {"F": -4.41, "S": -1.14}, "in_equilibrium_with": ["elemental Si", "solid CaF₂ from the Materials Project"]}, "capture_of_a_carrier": {"charge_before": -1, "captures": "hole", "zero_phonon_line_eV": 2.68, "relaxation_energy_eV": 1.12, "mean_phonon_energy_meV": 41, "huang_rhys_factor": 27.0, "classical_barrier_to_nonradiative_capture_eV": 0.54, "emission_peak_if_radiative_eV": 1.56, "emission_width_at_300_K_eV": 0.62}}, "ground_state": {"method": "r²SCAN", "program": "our DFT code", "energy_above_hull_meV_per_atom": 0, "magnetic_order": "none"}, "notes_on_the_results": {"notes": ["Charges from +1 to −1 were calculated, in a supercell of 56 atoms whose images lie 10.3 Å apart. There, at one mean-value k-point, away from Γ, VASP relaxed 13 defect structures with PBEsol, and then, with r²SCAN, the best at each charge that the defect held. A relaxation stops, often at its first step in the second functional, once it is predicted to gain under 4 meV more in the first or 8 meV in the second, and that gain is counted. One that runs out of steps may have up to 50 meV left. The size correction (after Kumagai and Oba) uses a static permittivity of 7.5 to 8.0 by axis. Of three sites it is on the one that is lowest at a charge of +1, by 0.03 and 0.05 eV in PBEsol. Its other charges were started only there, and on another site its levels may differ.", "Aligned by the mean electrostatic potential, HSE06's valence-band top lies 0.44 eV below r²SCAN's, and its conduction-band bottom 0.26 eV above r²SCAN's, whose gap is 3.55 eV with the supercell's settings. Unless it is said below, a deep level stays put while those edges move, so its depth changes by that edge's shift.", "The level (+1/−1) takes more than one electron at once (negative U), and there the charge 0 lies 0.18 eV higher.", "At a charge of +1, it has 1 Si at 1.71 Å and 1 Ca at 2.80 Å, where S had 1 Si at 2.14 Å and 3 Ca at 2.84 to 2.87 Å (of which 2 Ca are now 3.10 to 3.51 Å away), and lies 0.6 Å off the site. At a charge of −1, it has 3 Ca at 2.27 to 2.40 Å, where S had 1 Si at 2.14 Å and 3 Ca at 2.84 to 2.87 Å (of which 1 Si is now 3.23 Å away), and lies 1.3 Å off the site, and one Ca atom has moved 0.9 Å towards the defect's site.", "At a charge of −1 the defect can capture a hole from the valence-band top, which frees 2.68 eV. The atoms then move, by 3.1 amu^½ Å in mass-weighted distance, and give 1.12 eV to phonons, so the emission peaks at 1.56 eV. Of that relaxation, 0.19 eV is the correction for the cell's size, mostly for the ions' polarisation beyond it. The motion and its forces are only those within the cell. By the forces that set off that motion, the phonons' mean energy is 41 meV, and so the Huang–Rhys factor is 27. That makes the band 0.51 eV wide at half its height in the cold, and 0.62 eV at 300 K. The two states' parabolas cross 0.54 eV up, which is the classical barrier to capture without light. Any error in HSE06's gap passes into these energies. This capture is at the level (0/−1), 2.68 eV above the valence-band top and 1.58 eV below the conduction-band bottom. That isn't among the levels above, since the state at a charge of 0 misses being stable by 0.18 eV where it comes nearest. In that state, with one unpaired electron and 48% of the atoms' spin on one Si, it has 3 Ca at 2.35 to 2.39 Å, where S had 1 Si at 2.14 Å and 3 Ca at 2.84 to 2.87 Å (of which 1 Si is now 3.18 Å away), and lies 0.9 Å off the site, and one Ca atom has moved 0.7 Å towards the defect's site. Stiff modes rule the phonons' mean energy, so the Huang–Rhys factor is a lower bound. The hole is taken from its band's edge, though by this method it first traps itself in this crystal, by 0.21 eV, which would lower the zero-phonon line by as much. In our tests in GaN, this method's emission peaks were 0.15 to 0.9 eV too low.", "F₂ is taken as no richer than at 1000 K and 1 bar, and all else is at 0 K. With the Fermi level less than 0.93 eV above the valence-band top its energy is below zero, so it would form until it had pushed the Fermi level back.", "Only the nearest neighbours are listed, so longer bonds may be left out. HSE06 often makes so wide a gap too narrow, by a few tenths of an eV or, in the widest, by over 2 eV, so levels may lie further from one edge or both than is given, and one just inside the true gap may be missed. The edges' error also passes into the formation energies of charged states, and of those with a shallow or localised carrier.", "The remaining notes are on the crystal's structure and ground state.", "Learned potentials relaxed some other structures of this formula and put them higher, and DFT didn't calculate them, so one may still be lower."], "on_the_method": {"known_error": "Twenty donors' levels were 0.15 eV from measured ones on average, but the seven deeper than 0.1 eV were 0.4 off and the worst 1.4; formation energies were 0.5 eV off for Schottky and Frenkel pairs, nearly all in halides, and a like calculation of neutral oxygen vacancies was 0.8 eV off."}}, "run_times": {"this_property": ["Our DFT code, r²SCAN single point (28 atoms, 18 k-points): 15 s on 4 vCPUs (Intel Xeon 6975P-C).", "Our DFT code, HSE06 single point with band energies (28 atoms, 8 k-points, bands at 1 k-point): 2.2 min on 16 vCPUs (AMD EPYC).", "Our DFT code, r²SCAN single point with band energies (28 atoms, 32 k-points, bands at 4 k-points): 11 s on 16 vCPUs (AMD EPYC).", "Our DFT code, r²SCAN DFPT Γ-point phonons, permittivity and Born charges with their ground state (28 atoms, 18 k-points, further k-points of its own for the field's response): 91 s on 16 vCPUs (AMD EPYC).", "pydefect, finite-size charge corrections, 13 runs: 2 s each on 4 vCPUs (AMD EPYC), summing to 26 s.", "Its runs, timed or not, include those on the perfect crystal, and any on an element, but not those behind its hull of competing phases."]}}